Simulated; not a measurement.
{"formula": "RhSF", "space_group": "P3m1", "property": "point defect", "of": {"defect": "Cl on S's site"}, "method": {"name": "HSE06 supercell at one k-point, with the atoms held where r²SCAN+rVV10 left them after a search in PBEsol, and corrected for its size", "program": "VASP 6.6.1, with our DFT code for the band gap and the permittivities, and pydefect 0.10.1 for the correction"}, "notes": ["Charges from +1 to −1 were calculated, in a supercell of 54 atoms whose images lie 9.8 Å apart. There, at one mean-value k-point, away from Γ, VASP relaxed 13 defect structures with PBEsol, and then, with r²SCAN+rVV10, the best at each charge that the defect held. A relaxation stops, often at its first step in the second functional, once it is predicted to gain under 4 meV more in the first or 8 meV in the second, and that gain is counted. One that runs out of steps may have up to 50 meV left. The size correction (after Kumagai and Oba) uses a static permittivity of 5.0 to 17.5 by axis.", "Each charge's spin was chosen at a k-point that splits degenerate levels, and in PBEsol unless another came close there, so a higher one may be the true one. Only the nearest neighbours are listed, so longer bonds may be left out.", "The remaining notes are on the crystal's structure and ground state.", "In our tests on compounds of Rh, Ir, Pd, Pt or Au with oxygen or a halogen, the gap in r²SCAN+rVV10 was typically 30 to 50% narrower than HSE06's, which may itself be too wide."], "values": {"host_band_gap_eV": 2.05, "stable_charges": [1, 0, -1], "transition_levels": [{"charges": "+1/0", "above_valence_band_eV": 1.18, "below_conduction_band_eV": 0.86}, {"charges": "0/-1", "above_valence_band_eV": 1.83, "below_conduction_band_eV": 0.22}]}, "structure": {"cell": {"a": 3.276, "c": 4.817}, "sites": [["Rh", "1a", 0, 0, 0], ["S", "1b", "1/3", "2/3", 0.2467], ["F", "1c", "2/3", "1/3", 0.7524]], "relaxed_in": "r²SCAN+rVV10", "starting_structure": "a guess, made by putting other elements into another crystal's structure, and relaxing or resizing it with learned potentials"}, "ground_state": {"method": "r²SCAN+rVV10", "program": "our DFT code", "energy_above_hull_meV_per_atom": 0, "magnetic_order": "none"}, "notes_on_the_results": {"notes": ["VASP then ran HSE06 on four of the defect's structures and on the perfect cell, with the atoms held. Those are the states that were stable in r²SCAN or might become so, and the hybrid hasn't tested any other charge. The valence-band top is the perfect cell's highest level, moved by r²SCAN's step from its k-point to the true top, and the gap of 2.0 eV is HSE06's by our DFT code.", "As the Fermi level rises through the gap, the defect's charge goes from +1 to 0, then −1. (+1/0) lies 1.18 eV above the valence-band top and 0.86 eV below the conduction-band bottom. (0/−1) lies 1.83 eV above the valence-band top and 0.22 eV below the conduction-band bottom.", "Counting from the valence-band top, the study from r²SCAN+rVV10's energies, in the same gap, has (+1/0) at 1.28 eV; (0/−1) at 1.78 eV.", "At a charge of +1, it has 3 Rh at 2.29 Å, where S had 3 Rh at 2.23 Å. At a charge of 0, with one unpaired electron and 81% of the atoms' spin on one Rh, it has 3 Rh at 2.28 to 2.48 Å, where S had 3 Rh at 2.23 Å. At a charge of −1, with two unpaired electrons and 80% of the atoms' spin on two Rh, it has 3 Rh at 2.27 to 2.48 Å, where S had 3 Rh at 2.23 Å, and lies 0.3 Å off the site."], "on_the_method": {"known_error": "Twenty donors' levels were 0.13 eV from measured ones on average, but the eight deeper than 0.1 eV were 0.3 off and the worst 1.2."}}, "run_times": {"this_property": ["Our DFT code, r²SCAN single point, 2 runs (3 atoms): 3 s (972 k-points) and 4 s (240 k-points) on 4 vCPUs.", "Our DFT code, r²SCAN single point with band energies, 3 runs (3 atoms, 240 k-points): from 3 s (bands at 17 k-points) to 6 s (bands at 193 k-points) on 4 vCPUs (AMD EPYC), summing to 13 s.", "Our DFT code, HSE06 single point with band energies (3 atoms, 384 k-points, bands at 3 k-points): 14 s on 16 vCPUs (Intel Xeon).", "Our DFT code, r²SCAN single point with band energies (3 atoms, 450 k-points, bands at 4 k-points): 7 s on 4 vCPUs (Intel Xeon).", "Our DFT code, r²SCAN DFPT Γ-point phonons, permittivity and Born charges with their ground state (3 atoms, 384 k-points, further k-points of its own for the field's response): 19 s on 4 vCPUs (Intel Xeon).", "pydefect, finite-size charge corrections, 18 runs: 2 to 4 s each on 4 vCPUs, summing to 42 s.", "Its runs, timed or not, include those on the perfect crystal, and the semilocal search for the defect's structures."]}}